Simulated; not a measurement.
{"formula": "Gd3FeGaS7", "space_group": "P6_3", "property": "spontaneous polarisation and its reversal", "method": {"name": "r²SCAN, by the Berry phase along a path from a relaxed non-polar structure, at 0 K", "program": "The DFT code, with our own scripts for that structure, the path, the branch and the barrier", "known_error": "The error of these figures isn't known, since our tests against measurement counted no such run."}, "notes": ["Of five far references that were found, DFT was given only the two that a learned potential, PET-OMat, chose after relaxing each itself. No value here is the potential's.", "References were sought only in the crystal's primitive cell. An antipolar order that needs a larger cell wasn't tried, and could lie far lower, even below the crystal.", "The search can miss a real ferroelectric, as in our tests it did NaNO₂, which reverses by turning its groups.", "The remaining notes are on the crystal's structure and ground state.", "r²SCAN can choose the wrong magnetic order, or give one to a crystal that really has none."], "caution": "Some of these results are doubtful; see the notes after them.", "structure": {"cell": {"a": 9.711, "c": 6.155}, "sites": [["Gd", "6c", 0.1538, 0.3769, 0], ["Fe", "2a", 0, 0, 0.3243], ["Ga", "2b", "1/3", "2/3", 0.4243], ["S", "2b", "1/3", "2/3", 0.7889], ["S", "6c", 0.09, 0.5691, 0.2696], ["S", "6c", 0.1006, 0.2358, 0.5834]], "relaxed_in": "r²SCAN", "starting_structure": "a measured one from the Crystallography Open Database"}, "values": {"spontaneous_polarisation_μC_per_cm2": null, "switching_barrier_upper_bound_meV_per_atom": null, "polar_well_depth_upper_bound_meV_per_atom": null, "ideal_switching_field_upper_bound_MV_per_cm": null}, "ground_state": {"method": "r²SCAN", "program": "dft", "energy_above_hull_meV_per_atom": 8, "magnetic_order": "ferrimagnetic"}, "notes_on_the_results": {"notes": ["This run failed a check, so its figures are only in these notes, as calculated, and aren't given as values. The route that was found is so long and so high that it says little of the crystal's own polarisation.", "The polarisation came out as 44.5 μC/cm², along +c. The polarisation is the change from the reference, a non-polar structure halfway to the reversed crystal, on the one branch that the Berry phase follows over 19 points of a path from there to the crystal, which are interpolated and not relaxed. It is the charge that this route carries, and one that moves other atoms, or turns whole molecules, can give another size or the opposite sign.", "Relaxed with its symmetry held, the reference has space group C2/c, and came out 209 meV per atom above the crystal.", "With its own axes and origin, it has a = 11.037 Å, b = 16.849 Å, c = 6.927 Å and beta = 112.75°, with Gd at 4e (0, 0.5968, 0.25), Gd at 8f (0.1786, 0.1658, 0.6456), Fe at 4a (0, 0, 0), Ga at 4e (0, 0.3885, 0.25), S at 4c (0.25, 0.25, 0), S at 4e (0, 0.1032, 0.25), S at 4e (0, 0.9084, 0.25), S at 8f (0.1305, 0.3236, 0.5354) and S at 8f (0.1446, 0.4603, 0.1589).", "From the reference to the crystal, the crystal's sites move along the polarisation by Gd +0.94, Fe +0.37, Ga −0.55, S1 −0.06, S2 −0.22 and S3 +0.24 Å, measured from the mean of the S atoms. The largest shift in any direction is 2.78 Å, of Gd.", "Barrier to reversal: at most 799 meV per atom, at 44% of the way from the crystal to the reference. The points between the two are interpolated and not relaxed, so the hump may be far smaller or absent on a better path, and another route could be easier. Without the hump, the barrier would be the reference's own height.", "Ideal switching field: at most 652 MV/cm, from the path's steepest slope of the energy against the polarisation, with the whole crystal turning over at once. Real crystals switch at far lower fields, by moving the walls between domains, if they don't break down first.", "The path has a gap at every point that was calculated, and the reference's is 0.67 eV.", "The search found only far references, which take a large shear, or a shift of over 1.2 Å for some atom or 0.56 Å as a root mean square. A real crystal may well not switch by so long a route.", "A path with a barrier of over 300 meV per atom doesn't show that a field could reverse the crystal.", "The remaining notes are on the crystal's structure and ground state.", "In its magnetic order, a distortion strains the crystal by up to 0.4% and shifts atoms by up to 0.03 Å, which is averaged out in the structure that is given.", "Without a U, the gap in r²SCAN of a compound with moments on an open d shell can be several times too narrow."]}, "run_times": {"this_property": ["The learned potential PET-OMat, screening of polarisation-switching paths (24 atoms, 5 paths): 27 s on 4 vCPUs (Intel Xeon).", "r²SCAN relaxation, 4 runs (24 atoms, 45 k-points, spin-polarised): from 1.7 min (2 steps) to 8.7 min (33 steps) on 16 vCPUs, summing to 16 min.", "r²SCAN single point, 2 runs (24 atoms, spin-polarised): 62 s (80 k-points) and 66 s (96 k-points) on 16 vCPUs (AMD EPYC).", "r²SCAN single point with band energies, 2 runs (24 atoms, 80 k-points, spin-polarised): 91 s (bands at 50 k-points) and 2.2 min (bands at 155 k-points) on 16 vCPUs.", "r²SCAN single point with Berry-phase polarisation, 21 runs (24 atoms, 36 k-points, spin-polarised): 36 to 66 s each on 16 vCPUs, summing to 18 min.", "Together these used 10 vCPU-hours."]}}